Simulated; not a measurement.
{"formula": "U3Al2Si3", "space_group": "I4cm", "property": "a calculation that gave no result", "of": {"calculation": "the Raman spectrum"}, "method": {"name": "the Raman spectrum, for the crystal as relaxed in r²SCAN", "program": "dft"}, "notes": ["The remaining notes are on the crystal's structure and ground state.", "A partly filled 5f shell has several states in r²SCAN, and a calculation can end in one that is up to 0.1 eV per atom above the lowest, with another gap and another ranking of the magnetic orders. In our tests, r²SCAN's volumes for metals with moments on uranium ran from 4% too small to 7% too large.", "DFT can miss strong correlation in the 5f bands of uranium, so the real states at the Fermi level may be quite different.", "r²SCAN can give a metal moments that are too large, or that the real one lacks, and can choose the wrong order."], "caution": "The crystal's structure or ground state is in some doubt; see the notes after the results.", "structure": {"cell": {"a": 7.732, "c": 11.087}, "sites": [["U", "4a", 0, 0, 0], ["U", "8c", 0.159, 0.659, 0.224], ["Al", "8c", 0.1363, 0.6363, 0.9193], ["Si", "4a", 0, 0, 0.2519], ["Si", "8c", 0.1508, 0.6508, 0.5345]], "relaxed_in": "r²SCAN", "starting_structure": "a calculated one from the Materials Project"}, "ground_state": {"method": "r²SCAN", "program": "dft", "energy_above_hull_meV_per_atom": 7, "magnetic_order": "antiferromagnetic", "kind_of_order_is_decided_in_this_method": false}, "notes_on_the_results": {"notes": ["The electrons, or their response, did not reach self-consistency.", "The remaining notes are on the crystal's structure and ground state.", "The ground state's moments on uranium are the spins alone, without the orbital moments that spin–orbit coupling brings. The real moments on uranium, and their order, may be quite different, and in many such metals they vanish.", "The magnetic order is undecided, since the lowest states are too close to rank with confidence.", "A distortion to a lower symmetry strains the crystal by up to 0.2% and shifts atoms by up to 0.02 Å, which is averaged out in the structure that is given.", "Spin–orbit coupling takes the ground state's density of states at the Fermi level from 0.62 to 0.79 per eV per atom. So large a change may come from a sharp peak, and is then unreliable."]}, "run_times": {"this_calculation": ["r²SCAN finite-difference Γ-point phonons with their ground state, with its SCF unconverged, 2 runs (16 atoms, 300 k-points, spin-polarised): 12 to 25 min each on 16 vCPUs (AMD EPYC)."]}}